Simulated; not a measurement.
{"formula": "Ba4SnTeI2", "space_group": "P2/m", "property": "plasma frequency and Fermi velocity", "method": {"name": "r²SCAN+rVV10", "program": "The DFT code and BoltzTraP2 26.3.1", "known_error": "In our tests on 28 metals, its plasma frequencies missed the measured ones by 13% in the median and were mostly too high, most of all in the magnets Fe and FeSn, at 1.7 and 2.6 times the measured."}, "notes": ["BoltzTraP2 interpolated the bands from 1162 irreducible k-points. The sums over the Fermi surface are at 300 K, without spin–orbit coupling. The plasma frequency is Drude's, unscreened. All electrons are taken to have one mean free path λ, which isn't calculated. Correlations that make electrons heavier are left out."], "caution": "Some of these results are doubtful; see the notes after them.", "values": {"plasma_frequency_eV": 0.47, "rms_fermi_velocity_1e5_m_per_s": 1.9, "resistivity_times_mean_free_path_1e-16_ohm_m2": 472, "lowest_plasma_frequency_eV": 0.37, "highest_plasma_frequency_eV": 0.6, "resistivity_times_mean_free_path_along_best_axis_1e-16_ohm_m2": 276, "resistivity_times_mean_free_path_along_worst_axis_1e-16_ohm_m2": 899}, "structure": {"cell": {"a": 8.742, "b": 5.059, "c": 8.684, "beta": 109.69}, "sites": [["Ba", "2m", 0.2485, 0, 0.7779], ["Ba", "2n", 0.2333, 0.5, 0.2234], ["Sn", "1a", 0, 0, 0], ["Te", "1e", 0.5, 0.5, 0], ["I", "1f", 0, 0.5, 0.5], ["I", "1g", 0.5, 0, 0.5]], "relaxed_in": "r²SCAN+rVV10", "starting_structure": "a calculated one from the Alexandria database"}, "ground_state": {"method": "r²SCAN+rVV10", "program": "dft", "energy_above_hull_meV_per_atom": 13, "magnetic_order": "none"}, "notes_on_the_results": {"notes": ["The plasma frequency is 0.60 eV along b, 0.39 at 4° from [101] and 0.37 at 3° from [10−1], with a root mean square of 0.47. On their own k-mesh, these sums have 0.10 states per eV and atom at the Fermi level.", "The resistivity times λ is 276 × 10⁻¹⁶ Ω m² along b, 618 along [101] and 899 along [10−1], with a harmonic mean of 472.", "In this method it has few carriers, whose number rests on a slight overlap of the bands, so these figures are only rough.", "The remaining notes are on the crystal's structure and ground state.", "The ground state's bands, in r²SCAN+rVV10, touch or overlap only slightly, and that functional can close a real gap."]}, "run_times": {"this_property": ["r²SCAN+rVV10 single point with band energies, 7 runs (8 atoms, 120 k-points): from 11 s to 32 s (both of those: bands at 320 k-points) on 16 vCPUs, summing to 2.0 min.", "BoltzTraP2, band interpolation and Boltzmann transport, 4 runs (8 atoms, 4 bands): from 2 s (72 irreducible k-points) to 5 s (1,162 irreducible k-points) on 4 vCPUs (AMD EPYC), summing to 11 s.", "Together these used 33 vCPU-minutes."]}}